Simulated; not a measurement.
{"formula": "Tm2CdS4", "space_group": "Fd-3m", "property": "the gap's shift by zero-point motion and by warming, and its slope", "method": {"name": "the gap with temperature, starting from the crystal as relaxed in r²SCAN", "program": "VASP 6.6.1; our DFT code; the learned potential PET-OMat", "settings": {"functional": "r2SCAN"}, "run_in": "r²SCAN", "by_quantity": ["band gap: r²SCAN's gap plus its shift to 300 K, by r²SCAN's harmonic phonons, and in part a learned potential's expansion of a structure that it relaxed and DFT didn't", "slope of the gap with temperature, zero-point shift of the gap: r²SCAN's harmonic phonons, and in part a learned potential's expansion of a structure that it relaxed and DFT didn't"], "in_general": "Second-order perturbation theory (Allen, Heine and Cardona, non-adiabatic) shifts the ground state's band edges by PBEsol's or r²SCAN's harmonic phonons, corrected for long polar waves. Thermal expansion comes from a learned potential, which relaxes the crystal itself, and its effect from the ground state's method. Anharmonicity, spin–orbit coupling and excitons are omitted. PBE's zero-point shifts mostly lie within 25% of measured ones (Miglio and others, 2020), and slopes are usually too gentle. A run that names no functional takes r²SCAN where the tool allows that for the crystal, and otherwise PBEsol. In our tests on 15 crystals, r²SCAN's zero-point shifts were 40% over measured ones at the median. PBEsol's shifts are ABINIT's or Quantum ESPRESSO 7.5's, with our own pseudopotentials. r²SCAN's are VASP's, from displaced supercells. Our scripts join the sums and work out α, the expansion, supercells' force constants and, outside ABINIT, the longest waves.", "caveats": ["Our PAW files hold the 4f electrons of Tm in the core, as those of a trivalent ion, so its 4f moments and levels are left out unless a method treats that shell by name."]}, "caution": "Some of these results are doubtful; see the notes after them.", "structure": {"origin_choice": 2, "cell": {"a": 11.113}, "sites": [["Tm", "16c", 0, 0, 0], ["Cd", "8b", 0.375, 0.375, 0.375], ["S", "32e", 0.2422, 0.2422, 0.2422]], "relaxed_in": "r²SCAN", "starting_structure": "a calculated one from the Materials Project"}, "values": {"zero-point_shift_of_the_gap_with_r²SCAN's_phonons_in_meV": -103, "shift_of_the_gap_at_300_K_from_the_static_crystal's_with_r²SCAN's_phonons_in_meV": -121, "change_of_the_gap_with_temperature_near_300_K_with_r²SCAN's_phonons_in_meV/K": -0.142, "change_of_the_gap_with_temperature_near_300_K_at_a_fixed_lattice_with_r²SCAN's_phonons_in_meV/K": -0.161, "zero-point_shift_of_the_gap_at_a_fixed_lattice_with_r²SCAN's_phonons_in_meV": -106, "shift_of_the_gap_at_300_K_at_a_fixed_lattice_with_r²SCAN's_phonons_in_meV": -129, "band_gap_at_300_K_with_r²SCAN's_phonons_in_eV": 1.49, "Fröhlich_coupling_α_of_the_more_strongly_coupled_carrier_with_r²SCAN's_phonons": 2.0}, "notes_on_the_results": {"notes": ["The gap with temperature, by the non-adiabatic theory of Allen, Heine and Cardona in VASP, with r²SCAN's electrons and harmonic phonons in the ground state's own cell. Between the ground state's band edges this calculation has a gap of 1.61 eV.", "At a fixed lattice, zero-point motion moves the valence edge (at Γ) by +75 meV and the conduction edge (at Γ) by −31, and so the gap by −106. At 300 K these are +119, −10 and −129 meV.", "For comparison, the long-range field of polar phonons alone would bind a hole by 72 meV (α = 2, with ⟨√m⟩² = 0.96 electron masses), and an electron by 37 meV (α = 1.1, with ⟨√m⟩² = 0.26 electron masses). That is Fröhlich's αħω, with ε∞ = 5.5, ε₀ = 13.3 and a mean polar phonon of 36 meV. The Born charges and ε∞ are by perturbation theory in our DFT code, with r²SCAN.", "The phonons' mean energy is 22 meV. The atoms' root mean square displacements along one axis at 0 and 300 K are, in pm: S 5.1 and 9.6; Cd 4.3 and 11.0; Tm 3.6 and 9.8.", "The thermal expansion is by the quasi-harmonic approximation to first order, in the learned potential PET-OMat, on a structure that the potential relaxed and DFT didn't. Put on the ground state's own cell, it changes the volume by +0.44% at 0 K and +0.94% at 300 K. In r²SCAN that moves the gap by +4 and +8 meV, with a slope of +0.018 meV/K near 300 K. Such potentials' expansions are typically 10 to 20% off measurement. No other learned potential that this tool uses knows all its elements, to check that by.", "In all, the gap lies −103 meV from the static crystal's at 0 K, and −121 meV at 300 K. Near 300 K it changes by −0.142 meV/K: −0.161 by vibrations and +0.018 by expansion. With r²SCAN's static gap of 1.61 eV, that leaves 1.49 eV at 300 K.", "The phonons were calculated in one supercell, of 56 atoms and with one wave vector for its electrons, and interpolated to a mesh of 10×10×10, with a correction for longer polar waves. Halving that mesh moves the shifts at 0 and 300 K by 32 and 25 meV, and the slope by 0.04 meV/K, so they are rough. The sum's broadening, of 20 meV, makes the polar phonons' part of the slope a tenth or two too steep."], "on_the_method": {"caveats": ["The phonons were calculated in one supercell, of 56 atoms and with one wave vector for its electrons, and interpolated to a mesh of 10×10×10, with a correction for longer polar waves. Halving that mesh moves the shifts at 0 and 300 K by 32 and 25 meV, and the slope by 0.04 meV/K, so they are rough.", "Its expansion is a learned potential's. Such potentials' expansions are typically 10 to 20% off measurement."]}}, "run_times": {"this_calculation": ["Our DFT code, r²SCAN single point, 5 runs (14 atoms): from 9 s to 11 s (both of those: 5×5×5 k-mesh) on 4 vCPUs (Intel Xeon), summing to 50 s.", "Our DFT code, r²SCAN DFPT permittivity and Born charges with their ground state (14 atoms, 4×4×4 k-mesh, 6×6×6 k-mesh for the field's response in a reduced basis): 3.0 min on 16 vCPUs (AMD EPYC).", "The learned potential PET-OMat, relaxation, and quasi-harmonic phonons in supercells (14-atom unit cell): 65 s on 4 vCPUs (AMD EPYC).", "Our DFT code, r²SCAN single point with band energies, 4 runs (14 atoms, 3×3×3 k-mesh, bands at 8 k-points): 8 s each on 4 vCPUs (Intel Xeon), summing to 32 s."]}}